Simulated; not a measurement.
{"formula": "TiCuSi", "space_group": "Pnma", "property": "orbital make-up of the electronic states", "method": {"name": "r²SCAN, with Löwdin's projections of the states", "program": "our DFT code", "known_error": "In our tests on 61 crystals, our DFT code and VASP agreed within 0.05 eV on a centre and 1 point on a share nine times in ten, but another choice of orbitals often changes a share by 10 to 60% of itself, and typically moves a centre by 0.1 eV, or by 0.3 for an early metal's d and 0.7 for a metal's p."}, "notes": ["Our DFT code projects the states on free atoms' orbitals, made orthogonal by Löwdin's method, and our own script averages over energy, so counts and shares are approximate.", "A shell's centre is the mean energy of the middle 80% of its filled states, over all its element's atoms, and its marks are the means around their 10% and 90% points. Its count includes its share of the bonds, so a formally empty shell has one too.", "Energies are from the Fermi level, and states are counted down to −12 eV, or −17 for Ti 3d and Si 3p. A shell may have gaps between its marks, so its centre is a mean and needn't be a level. Weight in a distant band can pull a mark far out, and the centre too.", "Densities of states are of both spins, and are converged to about 5%, except beside narrow peaks and in dips. Those at the Fermi level are averaged over about 0.1 eV, so beside a steep edge they take in its tail.", "The rest of the states lies in shells that aren't named, such as most elements' outer s, or in no orbital, as between the atoms. Most metals' empty p shells aren't projected on, so their neighbours' counts and shares take in part of that weight."], "structure": {"cell": {"a": 6.17, "b": 3.732, "c": 7.082}, "sites": [["Ti", "4c", 0.0174, 0.25, 0.1842], ["Cu", "4c", 0.1559, 0.25, 0.5688], ["Si", "4c", 0.2689, 0.25, 0.885]], "relaxed_in": "r²SCAN", "starting_structure": "a calculated one from the Materials Project"}, "values": {"filled_shells": {"Ti 3d": {"electrons_per_atom": 3.0, "centre_eV": -1.83, "lower_mark_eV": -5.6, "upper_mark_eV": -0.2}, "Cu 3d": {"electrons_per_atom": 9.6, "centre_eV": -4.12, "lower_mark_eV": -5.2, "upper_mark_eV": -2.7}, "Si 3p": {"electrons_per_atom": 3.4, "centre_eV": -3.64, "lower_mark_eV": -6.3, "upper_mark_eV": -1.3}}, "states_at_the_fermi_level_per_eV_per_atom": 0.56, "mean_states_per_eV_per_atom_in_ranges_from_the_fermi_level": {"−1.5 to 0 eV": 0.57, "−0.3 to 0 eV": 0.67, "0 to 0.3 eV": 0.47, "0 to 1.5 eV": 0.62}, "shares_at_the_fermi_level_percent": {"Ti 3d": 76, "Cu 3d": 7, "Si 3p": 6, "the rest": 10}, "states_at_the_fermi_level_per_eV_per_atom_of_its_element": {"Ti 3d": 1.28, "Cu 3d": 0.13, "Si 3p": 0.11}}, "ground_state": {"method": "r²SCAN", "program": "our DFT code", "energy_above_hull_meV_per_atom": 0, "magnetic_order": "none"}, "notes_on_the_results": {"notes": ["Within 1.5 eV of the Fermi level the density of states, per eV and atom and averaged over about 0.1 eV, is highest (1.17) at +1.35 eV. Within 1.5 eV of the Fermi level it is lowest (0.33) at −0.50 eV."]}, "run_times": {"this_property": ["Our DFT code, r²SCAN single point with density of states (12 atoms, 300 k-points, 1,980-point k-mesh for the density of states): 19 s on 16 vCPUs (AMD EPYC)."]}}